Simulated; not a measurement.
{"subject": "α-Ga₂O₃ with Zr on 3.12% of the Ga sites (1.3×10²¹ cm⁻³)", "series": ["Dopants on 3.12% of the Ga sites of α-Ga₂O₃ (1.3×10²¹ cm⁻³)", "Zr on Ga in α-Ga₂O₃"], "host": {"name": "α-Ga₂O₃", "space_group": "R-3c", "conventional_vectors_ang": {"a": [4.986, 0.0, 0.0], "b": [-2.493, 4.318, 0.0], "c": [0.0, 0.0, 13.444]}, "about": "Its lattice was relaxed beforehand in our DFT code, with r²SCAN.", "conduction_edge_at": "Γ", "valence_edge_at": "0.45 of the way from Γ to X"}, "cell": {"about": "One neutral dopant in a periodic cell with the undoped lattice, so the dopants form an ordered array, all of them substitutional, with no pairs, clusters or compensating defects. It doesn't show whether so much can be dissolved, or how much of it would be active in a real sample. In particular, one neutral dopant can't form a negative DX centre by taking another's electron.", "formula": "Ga31O48Zr", "nearest_dopants_apart_ang": 10.0, "vectors_ang": [[4.986, 8.635, 0.0], [4.986, -8.635, 0.0], [-4.986, -2.878, -8.962]]}, "structure": {"method": "r²SCAN in VASP 6.6.1 (our patched build), on a k-mesh of 3×3×3, through Γ, with our own optimiser. PBEsol first relaxed 6 starts with no symmetry in a cell of 80 atoms: the dopant on its site, with its neighbours moved out or in, with a bond broken in either of two ways, and shaken. r²SCAN then relaxed the lowest few there, each with the symmetry that it nearly had, and the best once more with no symmetry and a bond stretched. A form with less symmetry is taken only if it's lower by about 0.03 eV. In r²SCAN, a dopant whose valence differs from the replaced atom's began with a moment, and unless one is given lost it, or was lower without it. A hybrid's own relaxation, which wasn't run, might trap a carrier that this leaves free.", "site": "Ga site, beside 6 O", "point_group": "3", "keeps_the_site's_symmetry": true, "dopant's_move_ang": 0.06, "bonds_ang": ["O 2.001", "O 2.001", "O 2.001", "O 2.161", "O 2.161", "O 2.161"], "the_replaced_atom's_bonds_ang": ["O 1.927", "O 1.927", "O 1.927", "O 2.071", "O 2.071", "O 2.071"], "atoms_near_the_dopant_ang": ["Zr 0.000 0.000 0.000", "O -1.837 0.106 -0.787", "O 1.011 1.537 -0.787", "O 0.826 -1.644 -0.787", "O -0.741 -1.356 1.511", "O -0.804 1.319 1.511", "O 1.545 0.037 1.511", "Ga 0.000 0.000 2.969", "Ga 2.565 1.482 0.682", "Ga -2.566 1.481 0.682", "Ga 0.001 -2.962 0.682", "O -1.496 -2.871 -0.754", "O -1.739 2.731 -0.754", "O 3.235 0.140 -0.754", "Ga -2.530 -1.486 -1.627", "Ga -0.022 2.934 -1.627", "Ga 2.552 -1.448 -1.627", "O -0.763 1.559 -2.980", "O 1.732 -0.118 -2.980", "O -0.968 -1.440 -2.980", "Ga 2.511 1.464 -2.198", "Ga -2.524 1.443 -2.198", "Ga 0.013 -2.907 -2.198", "Ga -2.500 -1.451 2.312", "Ga -0.007 2.890 2.312", "Ga 2.506 -1.439 2.313", "O -3.468 -0.007 1.479", "O 1.727 3.007 1.479", "O 1.740 -2.999 1.479", "Ga 0.000 0.000 -3.825", "O 0.988 -1.441 3.719", "O 0.755 1.576 3.719", "O -1.742 -0.135 3.719"]}, "lattice_strain": {"method": "r²SCAN in VASP 6.6.1 (our patched build): the doped cell's stress, less the undoped cell's and corrected for the plane waves' cutoff and the forces left on its atoms, over the host's stiffness. This is the strain that would free the cell, to first order, averaged over the dopant's orientations. It includes the free carriers' own effect. The bands below are at the undoped lattice, and the gap's further change is the undoped host's under this strain, in r²SCAN.", "known_error": "Against measured lattices, for 17 dopants in Si, Ge, diamond, GaAs, GaSb and two oxides, the median error in the strain over the dopants' density was 0.25 Å³, or 9%, with every sign right, which passed our check. In those oxides, Nb's in SrTiO₃ was 1% too large, and Sn's in In₂O₃ 37% too small. It has no layered host.", "mean_linear_strain_percent": 0.613, "by_axis_percent": {"across c": 0.64, "along c": 0.559}, "linear_strain_over_the_dopants'_density_ang3": 4.73, "gap's_further_change_eV": -0.207}, "bands": {"method": "Each method is a self-consistent run in VASP 6.6.1 (our patched build) on the structure above, with a Gaussian smearing of 0.08 eV and no spin–orbit coupling. Our own script unfolds its orbitals by projecting them on the host's Bloch states. A doped cell's band edge is where most of the weight of the host's edge state has gone, so the dopant's own states may lie in the gap beyond it. Where the dopant splits degenerate states, an edge or valley is the mean of those that fold onto one k-point of the cell. Changes are from the same cell with no dopant, and an edge's own shift is against the mean potential at the cores of the host's atoms beyond the dopant's neighbours. A share on an atom is that of the weight within all the atoms' spheres. Carriers count as free where over half of their orbital (or 35%, if that gives a whole number of them) lies on the host's few states nearest the edge, or nearly all on its nearest dozen, and the edge itself holds some. Two filled orbitals that share one such state evenly count as one. The plane waves reach 430 eV, with the PAW files Ga_d_GW, O_GW and Zr_sv. The undoped host's Fermi surface for that many carriers comes from fine k-meshes of its primitive cell, in the same method, at 0 K, and gives the rigid bands' values. The unfolded band's shift and slope at one pair of k-points then give the values with the dopant, and those with the same carriers in a uniform background in its place. Those points lie away from the array's Bragg planes, on HSE06's surface for the nearest of 0.5, 1, 2 or 3 carriers in the cell. An ordered array also slows an orbital just by mixing in the host's states that it folds nearby, as a random alloy wouldn't. So the slope is divided by that which the same mixture of up to 14 of the nearest would have in the rigid bands. The Fermi level and the edges keep the array's repulsion between those states, except among nearly level ones, whose mean is taken. The optical mass is ne²/ε₀ωp², with ωp unscreened, so a measured plasma edge lies lower by about √ε∞. It has no enhancement by phonons. None of these functionals has the carriers' dynamical screening, which narrows a real doped crystal's gap, and only the hybrid has part of their exchange. The array folds host states near the conduction edge onto each other, and the dopant's self-consistent potential mixes them. The scattering potential is the root-mean-square matrix element between those that first become nearly level, about 1.31 eV from the edge and 0.70 Å⁻¹ apart, times the cell's volume. Where a second band is nearly level at the same wavevector, the mean includes the element with it too, which may be zero by symmetry. In the Born approximation the rate of scattering between them goes as its square. It isn't a mobility, and says nothing of scattering between other states. It's left out where the dopant mixes them strongly with further levels. Levels are from the doped cell's valence edge, and their ranges are over the k-points that were run. The dopant's own are the states with over a quarter of their weight on it, within the energies that were looked at.", "known_error": "The masses missed our check against measured plasma energies: for 10 pairs of host and dopant, HSE06's median error was 32%, and the meta-GGAs' 19 to 34%. In HSE06, Mo in In₂O₃ got no mass, and counts as a miss. P in Ge was within 1%, Sn in In₂O₃ about 10% too light, C in GaAs 45% too heavy, and Nb in SrTiO₃ 65% too light. Two labs' masses for Al in ZnO themselves differ by a factor of 1.8. The rise of the absorption edge, or of the Fermi level over the valence edge, missed our check: for 10 donors in oxides and GaN, HSE06's was always above the measured one, by a median of 0.24 eV, or 82%, and the meta-GGAs' by 0.23 to 0.29 eV. It had the right order in 39 of the 41 pairs of one lab's samples that differ by over 0.05 eV. The gap's narrowing by carriers missed our check: for Si in β-Ga₂O₃ and Zn in GaAs, HSE06 gave only about 12% of that inferred from measurements, and the meta-GGAs about 5%. In our tests on F in ZnO and Al in Si, a cutoff of 620 eV with finer grids moved the meta-GGAs' change of gap, Fermi level and mass by at most 1%. For Al in 54 atoms of Si, a finer k-mesh moved HSE06's by 3%, 1% and under 1%. The array's shape matters. For 147 dopants in two shapes of cell, scaled to one concentration, r²SCAN's change of gap differed by a median of 0.012 eV (28% of it), and for one in ten by over 0.04 eV, or more than its own size. Between two shapes of cell, for 120 donors and acceptors in r²SCAN, the dopant's effect on the Fermi level differed by a median of 0.006 eV (2% of its depth), and for one in ten by over 0.04 eV (9%). Its effect on the mass differed by under 4% of the mass for nine in ten.", "HSE06, a screened hybrid": {"k_mesh": "2×2×2, shifted off Γ", "spin": "It was run without spin.", "outcome": "Each dopant gives 1 free electron to the host's conduction band, or 1.3×10²¹ cm⁻³.", "undoped_gap_eV": 4.616, "gap_change_eV": 0.007, "conduction_edge": {"shift_eV": -0.06, "weight_kept_percent": 97, "on_the_dopant_percent": 0.4}, "valence_edge": {"shift_eV": -0.068, "weight_kept_percent": 96, "on_the_dopant_percent": 0.1}, "free_electrons": {"with_the_dopant": {"fermi_level_above_the_conduction_edge_eV": 1.285, "fermi_level_above_the_valence_edge_eV": 5.908, "optical_mass_in_electron_masses": 0.427, "unscreened_plasma_energy_eV": 2.05}, "undoped_in_a_uniform_background": {"gap_change_eV": -0.138, "fermi_level_above_the_conduction_edge_eV": 1.335, "optical_mass_in_electron_masses": 0.411, "unscreened_plasma_energy_eV": 2.09}, "undoped_with_rigid_bands": {"fermi_level_above_the_conduction_edge_eV": 1.294, "optical_mass_in_electron_masses": 0.422, "optical_mass_by_axis": {"across c": 0.414, "along c": 0.439}, "unscreened_plasma_energy_eV": 2.06, "states_at_the_fermi_level_per_eV_cm3": 1.9e+21}}, "band_at_the_fermi_surface": {"slope_over_the_undoped_band's": 0.99, "with_only_the_seven_nearest_put_down_to_the_array": 0.98, "with_the_array's_own_slowing": 0.98, "weight_kept_percent": 95, "on_the_dopant_percent": 1.7, "mostly_in_its_shell": "d", "on_the_replaced_atom_when_undoped_percent": 1.6}, "scattering_potential_for_electrons_eV_ang3": 41.0, "dopant's_own_levels": [{"shell": "d", "lies": "in the conduction band", "mean_eV": 6.73, "range_eV": [6.63, 6.85], "filled_percent": 0, "on_the_dopant_percent": 62}], "energies_looked_at_eV": [-1.2, 8.1]}, "r²SCAN, a meta-GGA": {"k_mesh": "3×3×3, through Γ", "spin": "It was run without spin.", "outcome": "Each dopant gives 1 free electron to the host's conduction band, or 1.3×10²¹ cm⁻³.", "undoped_gap_eV": 3.513, "gap_change_eV": 0.127, "conduction_edge": {"shift_eV": 0.063, "weight_kept_percent": 96, "on_the_dopant_percent": 0.4}, "valence_edge": {"shift_eV": -0.064, "weight_kept_percent": 96, "on_the_dopant_percent": 0.1}, "free_electrons": {"with_the_dopant": {"fermi_level_above_the_conduction_edge_eV": 1.23, "fermi_level_above_the_valence_edge_eV": 4.87, "optical_mass_in_electron_masses": 0.459, "unscreened_plasma_energy_eV": 1.97}, "undoped_in_a_uniform_background": {"gap_change_eV": -0.018, "fermi_level_above_the_conduction_edge_eV": 1.284, "optical_mass_in_electron_masses": 0.437, "unscreened_plasma_energy_eV": 2.02}, "undoped_with_rigid_bands": {"fermi_level_above_the_conduction_edge_eV": 1.28, "optical_mass_in_electron_masses": 0.438, "optical_mass_by_axis": {"across c": 0.43, "along c": 0.454}, "unscreened_plasma_energy_eV": 2.02, "states_at_the_fermi_level_per_eV_cm3": 2e+21}, "rigid_bands'_change_with_spin_orbit_coupling": {"fermi_level's_depth_eV": 0.0, "optical_mass_percent": 0}}, "band_at_the_fermi_surface": {"slope_over_the_undoped_band's": 0.95, "with_only_the_seven_nearest_put_down_to_the_array": 0.95, "with_the_array's_own_slowing": 0.94, "weight_kept_percent": 94, "on_the_dopant_percent": 2.3, "mostly_in_its_shell": "d", "on_the_replaced_atom_when_undoped_percent": 1.6}, "scattering_potential_for_electrons_eV_ang3": 42.0, "dopant's_own_levels": [{"shell": "d", "lies": "in the conduction band", "mean_eV": 5.53, "range_eV": [5.41, 5.7], "filled_percent": 0, "on_the_dopant_percent": 68}], "energies_looked_at_eV": [-1.1, 7.1]}, "TASK, a meta-GGA made for band gaps": {"k_mesh": "3×3×3, through Γ", "spin": "It was run without spin.", "outcome": "Each dopant gives 1 free electron to the host's conduction band, or 1.3×10²¹ cm⁻³.", "undoped_gap_eV": 4.579, "gap_change_eV": 0.109, "conduction_edge": {"shift_eV": 0.042, "weight_kept_percent": 97, "on_the_dopant_percent": 0.4}, "valence_edge": {"shift_eV": -0.067, "weight_kept_percent": 96, "on_the_dopant_percent": 0.1}, "free_electrons": {"with_the_dopant": {"fermi_level_above_the_conduction_edge_eV": 1.15, "fermi_level_above_the_valence_edge_eV": 5.838, "optical_mass_in_electron_masses": 0.499, "unscreened_plasma_energy_eV": 1.89}, "undoped_in_a_uniform_background": {"gap_change_eV": -0.036, "fermi_level_above_the_conduction_edge_eV": 1.214, "optical_mass_in_electron_masses": 0.445, "unscreened_plasma_energy_eV": 2.0}, "undoped_with_rigid_bands": {"fermi_level_above_the_conduction_edge_eV": 1.208, "optical_mass_in_electron_masses": 0.446, "optical_mass_by_axis": {"across c": 0.438, "along c": 0.465}, "unscreened_plasma_energy_eV": 2.0, "states_at_the_fermi_level_per_eV_cm3": 2e+21}}, "band_at_the_fermi_surface": {"slope_over_the_undoped_band's": 0.89, "with_only_the_seven_nearest_put_down_to_the_array": 0.89, "with_the_array's_own_slowing": 0.88, "weight_kept_percent": 86, "on_the_dopant_percent": 6.7, "mostly_in_its_shell": "d", "on_the_replaced_atom_when_undoped_percent": 1.7}, "scattering_potential_for_electrons_eV_ang3": 52.0, "dopant's_own_levels": [{"shell": "d", "lies": "in the conduction band", "mean_eV": 6.23, "range_eV": [6.18, 6.35], "filled_percent": 0, "on_the_dopant_percent": 75}], "energies_looked_at_eV": [-1.1, 8.2]}, "LAK, a meta-GGA made for gaps and bonding": {"k_mesh": "3×3×3, through Γ", "spin": "It was run without spin.", "outcome": "Each dopant gives 1 free electron to the host's conduction band, or 1.3×10²¹ cm⁻³.", "undoped_gap_eV": 3.834, "gap_change_eV": 0.129, "conduction_edge": {"shift_eV": 0.065, "weight_kept_percent": 96, "on_the_dopant_percent": 0.4}, "valence_edge": {"shift_eV": -0.064, "weight_kept_percent": 96, "on_the_dopant_percent": 0.1}, "free_electrons": {"with_the_dopant": {"fermi_level_above_the_conduction_edge_eV": 1.205, "fermi_level_above_the_valence_edge_eV": 5.168, "optical_mass_in_electron_masses": 0.467, "unscreened_plasma_energy_eV": 1.96}, "undoped_in_a_uniform_background": {"gap_change_eV": -0.014, "fermi_level_above_the_conduction_edge_eV": 1.261, "optical_mass_in_electron_masses": 0.437, "unscreened_plasma_energy_eV": 2.02}, "undoped_with_rigid_bands": {"fermi_level_above_the_conduction_edge_eV": 1.258, "optical_mass_in_electron_masses": 0.438, "optical_mass_by_axis": {"across c": 0.43, "along c": 0.455}, "unscreened_plasma_energy_eV": 2.02, "states_at_the_fermi_level_per_eV_cm3": 2e+21}}, "band_at_the_fermi_surface": {"slope_over_the_undoped_band's": 0.94, "with_only_the_seven_nearest_put_down_to_the_array": 0.93, "with_the_array's_own_slowing": 0.92, "weight_kept_percent": 92, "on_the_dopant_percent": 3.6, "mostly_in_its_shell": "d", "on_the_replaced_atom_when_undoped_percent": 1.7}, "scattering_potential_for_electrons_eV_ang3": 45.0, "dopant's_own_levels": [{"shell": "d", "lies": "in the conduction band", "mean_eV": 5.67, "range_eV": [5.6, 5.77], "filled_percent": 0, "on_the_dopant_percent": 72}], "energies_looked_at_eV": [-1.2, 7.5]}, "agreement": "The methods agree on the number of free carriers. At the undoped lattice the gap changes by no more than 0.01 eV in HSE06, and widens in r²SCAN, TASK and LAK. Against the rigid bands', the optical mass changes by no more than 8% in HSE06, r²SCAN and LAK, and rises in TASK. That difference may be due to the correction for the array, rather than to the functionals."}, "run_times": ["PBEsol relaxation of a doped cell in VASP, 6 runs (80 atoms): 220 to 766 s each on 16 vCPUs (AMD EPYC, Intel Xeon).", "r²SCAN relaxation of a doped cell in VASP, 3 runs (80 atoms): 1,329 to 6,330 s each on 32 vCPUs (AMD EPYC).", "r²SCAN bands of the doped cell in VASP (80 atoms): 627 s on 32 vCPUs (AMD EPYC).", "r²SCAN bands of the undoped cell in VASP (80 atoms): 609 s on 32 vCPUs (AMD EPYC).", "r²SCAN bands of the undoped cell with carriers in a uniform background in VASP (80 atoms): 519 s on 32 vCPUs (Intel Xeon).", "TASK bands of the doped cell in VASP (80 atoms): 808 s on 32 vCPUs (Intel Xeon).", "TASK bands of the undoped cell in VASP (80 atoms): 518 s on 32 vCPUs (AMD EPYC).", "TASK bands of the undoped cell with carriers in a uniform background in VASP (80 atoms): 908 s on 32 vCPUs (AMD EPYC).", "LAK bands of the doped cell in VASP (80 atoms): 552 s on 32 vCPUs (AMD EPYC).", "LAK bands of the undoped cell in VASP (80 atoms): 775 s on 32 vCPUs (Intel Xeon).", "LAK bands of the undoped cell with carriers in a uniform background in VASP (80 atoms): 551 s on 32 vCPUs (AMD EPYC).", "HSE06 bands of the doped cell in VASP (80 atoms): 8,960 s on 32 vCPUs (Intel Xeon).", "HSE06 bands of the undoped cell in VASP (80 atoms): 6,828 s on 32 vCPUs (AMD EPYC).", "HSE06 bands of the undoped cell with carriers in a uniform background in VASP (80 atoms): 6,782 s on 32 vCPUs (Intel Xeon).", "r²SCAN stress of the doped cell in VASP (80 atoms): 1,015 s on 16 vCPUs (AMD EPYC).", "r²SCAN stress of the undoped cell in VASP (80 atoms): 972 s on 16 vCPUs (AMD EPYC)."]}